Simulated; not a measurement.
{"material": "amorphous SiO₂/largely crystalline HfO₂ with an oxide layer of 50% Sc and 50% Y", "family": "dipole layers between amorphous silica and largely crystalline hafnia", "design": {"dopant": "Y", "codopant": "Sc", "share": 50}, "added_cations_1e14_per_cm2": {"Sc": 3.63, "Y": 3.63}, "method": "Learned potentials made this structure. NEP89 quenched the two films, and PET-MAD relaxed them, and then, with every mass set to 25 u, melted the middle of the stack at 5000 K, held it at 3200 K for 4.5 ps, cooled it to 1400 K in 9 ps and then to 100 K, and relaxed it. r²SCAN at 500 eV (PAW, Γ point, dipole correction) then relaxed it for up to 12 steps, towards 0.12 eV/Å. Atoms tagged 0 stayed where the potentials put them, and those tagged 2 moved as one body. The undoped stacks' and crystalline oxides' values were calculated beforehand in the DFT code, with the same PAW files. A threshold shift is the vacuum step of a blank, which is the same stack with a layer of HfO₂, less this stack's.", "check_against_measurements": "This method missed its check: for six elements, differences between mean shifts were 0.32 V off, where 0.25 was allowed and predicting no change gives 0.44. That supports a large change's direction, and not its size. The other quantities are unchecked. Measured with Sc alone, in other stacks: −0.05 V for a whole film of its oxide, with fixed charge taken out (Adachi et al., ECS Transactions 11(4), 157, 2007). Measured with Y alone, in other stacks: −0.14 V for 0.1 nm of its oxide, and −0.22 V for 0.7 nm (Zheng et al., IEEE Transactions on Electron Devices, 2022).", "limits": "There is no silicon channel, gate metal or fixed charge, and the layer was put at the interface by hand. The potentials have no explicit long-range electrostatics. PET-MAD's energies favour large dipoles more than r²SCAN's do, so it probably exaggerates differences between layers. The slab's free faces can set its gap. The melt's height is fixed by an assumed volume for each oxide, which the added thickness mostly repeats.", "note": "This is one small glass. Its step scatters from glass to glass by 0.6 to 1.2 V, depending on the layer, so only the mean of many is a prediction. A state's shares are as the DFT code divides it among the atoms, and another division would give other shares.", "zero_of_the_shifts": "The blank only adds HfO₂ to HfO₂, which should shift nothing, yet its vacuum step lies 0.26 ± 0.05 V from that of the stack with no layer, for an unknown cause. So the zero of these shifts is unsure by about that much, and those from the blank were mostly more negative than the measured ones.", "threshold_shift_of_all_cells_V": {"mean": -0.287, "standard_error": 0.081, "cells": 128, "mean_from_the_stack_with_no_layer": -0.023}, "r2SCAN": {"vacuum_step_hafnia_less_silica_eV": -0.938, "slab_gap_eV": 4.387, "highest_filled_state_shares": {"Si": 0.02, "O": 0.94, "Hf": 0.02, "Y": 0.02, "Sc": 0.01}, "lowest_empty_state_shares": {"Si": 0.01, "O": 0.44, "Hf": 0.17, "Y": 0.09, "Sc": 0.29}, "threshold_shift_V": -0.974, "largest_force_left_eV_per_angstrom": 0.628, "dopants": {"Sc": {"effective_coordination_number": 5.0, "oxygen_bond_angstrom": 2.078, "share_of_its_oxygens_on_Si": 0.11, "share_of_its_oxygens_on_Hf": 0.78}, "Y": {"effective_coordination_number": 4.78, "oxygen_bond_angstrom": 2.217, "share_of_its_oxygens_on_Si": 0.47, "share_of_its_oxygens_on_Hf": 0.47}}, "Si_O_Si_bridges": 43, "oxygens_on_one_Si": 10, "O_O_bonds": 0}, "structure_from_the_learned_potentials": {"cell_angstrom": [10.5, 10.5, 29.0], "elements": "Si Si O O O O Si Si O Si Si Si O O Si O O O O O Si Si Si O Si Si O O Si Si O Si O O O O O Si Si O O O O O O O O O O O Si O Si O O O Si O O O Si O O O O O O O O Si Si O O O O O O O O Hf Hf O Hf Hf O O Hf O O Hf Hf O O O Hf O O O O O O O Hf O O Hf Hf Hf Hf O O Hf Hf O O O Hf Hf O O O O O O Hf O O Hf Hf O O O O Hf O O Hf O O O Hf O Hf O O O Y Sc Sc O O O O O O O O Y Y Y O Sc Sc O", "tags": "01010001011101111101010101100000111011110001101110110101101000011001101012222211222222211221121212121111111222211221222111212212121221111122111111111111111111111111", "positions_angstrom": [[0.085, 1.847, 6.322], [1.103, 8.216, 9.381], [5.733, 1.923, 8.984], [2.014, 3.396, 12.011], [9.48, 2.924, 5.69], [9.494, 8.159, 6.261], [8.336, 3.964, 6.317], [1.628, 10.405, 11.705], [6.788, 7.422, 6.032], [9.449, 4.618, 11.167], [6.83, 1.348, 10.01], [3.142, 2.464, 11.336], [6.843, 3.628, 5.743], [2.273, 10.17, 13.131], [5.603, 9.005, 10.859], [5.583, 8.23, 17.73], [6.685, 8.063, 11.787], [8.627, 3.832, 12.295], [8.656, 5.58, 6.213], [9.095, 1.754, 13.868], [0.212, 9.227, 6.613], [1.746, 4.969, 12.291], [4.4, 2.756, 8.589], [2.809, 5.924, 11.609], [8.275, 7.118, 6.693], [8.947, 7.113, 9.723], [1.464, 9.108, 10.684], [4.267, 8.167, 5.25], [3.259, 9.254, 6.0], [3.869, 7.798, 8.369], [1.657, 8.867, 5.889], [5.261, 3.991, 6.004], [5.65, 4.608, 12.139], [8.492, 5.743, 10.471], [8.353, 10.042, 12.776], [4.216, 2.88, 5.378], [4.459, 9.024, 11.962], [5.841, 3.057, 12.427], [8.242, 8.483, 12.298], [3.676, 3.191, 9.963], [1.594, 2.156, 5.772], [10.28, 0.24, 6.126], [2.362, 7.375, 8.796], [4.931, 8.007, 9.673], [1.857, 5.156, 13.954], [8.092, 7.309, 8.314], [8.326, 1.546, 9.4], [2.5, 1.048, 10.911], [2.798, 5.779, 16.192], [3.715, 9.208, 7.571], [2.559, 6.464, 14.754], [6.397, 10.276, 10.273], [5.203, 6.975, 5.929], [8.909, 8.33, 10.808], [8.313, 3.641, 7.898], [4.378, 2.304, 12.416], [8.393, 3.204, 13.759], [0.012, 2.103, 7.923], [0.032, 6.998, 9.458], [4.516, 6.73, 7.369], [3.172, 1.799, 6.049], [5.078, 5.465, 5.304], [3.427, 1.845, 7.66], [0.13, 0.504, 12.013], [9.932, 3.594, 10.006], [3.462, 0.288, 5.493], [4.916, 3.97, 7.616], [6.729, 2.169, 11.392], [6.707, 2.931, 13.883], [9.313, 2.744, 8.791], [9.684, 0.355, 13.315], [0.502, 9.185, 8.231], [10.417, 0.838, 17.883], [4.218, 4.221, 21.937], [1.741, 2.466, 23.695], [4.55, 5.971, 23.749], [9.8, 2.464, 23.749], [1.742, 5.968, 23.696], [8.06, 9.414, 20.096], [9.25, 5.904, 18.271], [3.107, 9.468, 22.222], [6.99, 9.47, 23.693], [5.695, 7.717, 23.323], [0.444, 4.213, 23.324], [4.218, 0.719, 21.938], [1.69, 7.719, 21.736], [0.443, 7.714, 23.323], [9.925, 6.396, 16.422], [5.446, 9.507, 19.836], [0.446, 0.714, 23.325], [8.358, 9.467, 22.222], [0.353, 8.987, 16.96], [8.033, 5.932, 20.098], [9.47, 0.715, 21.937], [3.993, 9.534, 18.172], [6.94, 7.714, 21.736], [8.364, 9.228, 16.219], [1.741, 9.466, 23.695], [0.305, 9.336, 19.613], [6.992, 5.97, 23.696], [1.403, 2.167, 15.762], [2.992, 7.716, 18.19], [6.508, 4.301, 19.597], [5.274, 0.767, 17.833], [7.997, 2.505, 19.977], [1.674, 7.73, 19.664], [10.071, 8.078, 15.27], [3.107, 5.97, 22.222], [5.693, 0.717, 23.324], [4.549, 9.467, 23.749], [6.988, 2.466, 23.694], [1.336, 0.291, 16.286], [9.262, 9.481, 18.231], [9.801, 5.965, 23.747], [1.69, 4.217, 21.739], [7.912, 0.52, 18.218], [8.357, 2.464, 22.223], [8.358, 5.965, 22.222], [4.547, 2.471, 23.75], [8.176, 7.653, 18.182], [0.2, 2.439, 19.857], [10.389, 4.062, 17.956], [9.468, 4.213, 21.938], [2.558, 0.771, 18.101], [3.108, 2.47, 22.222], [6.94, 0.716, 21.738], [2.747, 2.475, 20.104], [5.692, 4.218, 23.325], [9.086, 2.434, 18.275], [6.938, 4.219, 21.739], [5.466, 2.478, 19.878], [1.69, 0.72, 21.737], [9.469, 7.716, 21.935], [6.651, 7.785, 19.602], [2.785, 5.865, 20.051], [5.489, 6.072, 19.509], [6.518, 0.712, 19.688], [3.122, 9.829, 16.177], [4.219, 7.719, 21.935], [9.8, 9.465, 23.748], [1.307, 0.738, 19.669], [0.347, 6.154, 19.433], [1.37, 4.138, 19.633], [2.824, 9.535, 20.046], [5.858, 9.435, 15.08], [1.461, 7.646, 14.687], [3.874, 9.268, 14.139], [3.868, 5.751, 18.107], [4.024, 2.466, 18.446], [8.794, 4.198, 14.933], [5.236, 4.067, 17.833], [2.569, 4.04, 18.034], [6.5, 6.036, 15.796], [7.914, 2.375, 16.586], [0.224, 5.301, 11.874], [8.855, 7.69, 13.57], [7.872, 4.414, 18.053], [1.087, 4.216, 16.084], [6.955, 0.501, 16.171], [4.754, 6.51, 12.078], [10.427, 10.155, 14.608], [6.708, 7.909, 16.119], [7.069, 4.249, 16.126], [3.923, 7.012, 14.064]]}, "structure_after_r2SCAN": {"cell_angstrom": [10.5, 10.5, 29.0], "elements": "Si Si O O O O Si Si O Si Si Si O O Si O O O O O Si Si Si O Si Si O O Si Si O Si O O O O O Si Si O O O O O O O O O O O Si O Si O O O Si O O O Si O O O O O O O O Si Si O O O O O O O O Hf Hf O Hf Hf O O Hf O O Hf Hf O O O Hf O O O O O O O Hf O O Hf Hf Hf Hf O O Hf Hf O O O Hf Hf O O O O O O Hf O O Hf Hf O O O O Hf O O Hf O O O Hf O Hf O O O Y Sc Sc O O O O O O O O Y Y Y O Sc Sc O", "tags": "01010001011101111101010101100000111011110001101110110101101000011001101012222211222222211221121212121111111222211221222111212212121221111122111111111111111111111111", "positions_angstrom": [[0.085, 1.847, 6.322], [1.077, 8.186, 9.366], [5.733, 1.923, 8.984], [1.805, 3.36, 11.796], [9.48, 2.924, 5.69], [9.494, 8.159, 6.261], [8.336, 3.964, 6.317], [1.436, 10.462, 11.58], [6.788, 7.422, 6.032], [9.308, 4.614, 11.101], [6.819, 1.297, 9.981], [3.005, 2.452, 11.233], [6.843, 3.628, 5.743], [2.008, 10.364, 13.053], [5.477, 9.049, 10.784], [5.076, 8.09, 17.301], [6.45, 8.024, 11.709], [8.441, 3.844, 12.19], [8.656, 5.58, 6.213], [8.783, 1.664, 13.607], [0.212, 9.227, 6.613], [1.59, 4.941, 12.042], [4.4, 2.756, 8.589], [2.68, 5.855, 11.349], [8.275, 7.118, 6.693], [8.912, 7.075, 9.694], [1.384, 9.069, 10.685], [4.267, 8.167, 5.25], [3.259, 9.254, 6.0], [3.869, 7.798, 8.369], [1.657, 8.867, 5.889], [5.261, 3.991, 6.004], [5.544, 4.573, 11.819], [8.365, 5.707, 10.366], [8.079, 9.971, 12.59], [4.216, 2.88, 5.378], [4.263, 9.248, 11.767], [5.704, 3.062, 12.275], [7.999, 8.405, 12.176], [3.631, 3.203, 9.92], [1.594, 2.156, 5.772], [10.28, 0.24, 6.126], [2.362, 7.375, 8.796], [4.886, 7.95, 9.657], [1.683, 5.074, 13.686], [8.092, 7.309, 8.314], [8.318, 1.552, 9.411], [2.355, 1.051, 10.767], [2.436, 5.747, 15.913], [3.715, 9.208, 7.571], [2.31, 6.392, 14.467], [6.382, 10.22, 10.154], [5.203, 6.975, 5.929], [8.759, 8.283, 10.747], [8.313, 3.641, 7.898], [4.215, 2.35, 12.357], [8.256, 3.183, 13.656], [0.012, 2.103, 7.923], [0.0, 6.978, 9.451], [4.516, 6.73, 7.369], [3.172, 1.799, 6.049], [5.078, 5.465, 5.304], [3.427, 1.845, 7.66], [-0.122, 0.47, 11.763], [9.911, 3.598, 9.997], [3.462, 0.288, 5.493], [4.916, 3.97, 7.616], [6.613, 2.039, 11.4], [6.529, 3.079, 13.755], [9.313, 2.744, 8.791], [9.409, 0.302, 13.047], [0.502, 9.185, 8.231], [9.901, 0.76, 17.422], [3.527, 4.118, 21.493], [1.05, 2.363, 23.251], [3.859, 5.868, 23.304], [9.109, 2.36, 23.305], [1.05, 5.865, 23.251], [7.426, 9.298, 19.632], [8.664, 5.776, 17.791], [2.416, 9.365, 21.778], [6.299, 9.366, 23.249], [5.004, 7.614, 22.879], [-0.248, 4.11, 22.88], [3.526, 0.616, 21.494], [0.999, 7.615, 21.292], [-0.248, 7.611, 22.879], [9.619, 6.332, 16.095], [4.85, 9.406, 19.412], [-0.245, 0.611, 22.88], [7.667, 9.364, 21.777], [-0.012, 8.877, 16.721], [7.393, 5.843, 19.643], [8.779, 0.612, 21.493], [3.46, 9.41, 17.79], [6.249, 7.611, 21.292], [7.998, 9.166, 15.848], [1.05, 9.363, 23.251], [-0.324, 9.296, 19.287], [6.301, 5.866, 23.252], [1.029, 2.118, 15.402], [2.46, 7.62, 17.838], [5.923, 4.175, 19.189], [4.772, 0.663, 17.4], [7.366, 2.385, 19.56], [1.018, 7.677, 19.207], [9.829, 7.976, 15.009], [2.415, 5.867, 21.778], [5.002, 0.614, 22.88], [3.858, 9.364, 23.304], [6.297, 2.363, 23.249], [0.938, 0.264, 15.889], [8.734, 9.404, 17.837], [9.11, 5.862, 23.302], [0.999, 4.114, 21.294], [7.406, 0.459, 17.812], [7.666, 2.361, 21.779], [7.666, 5.862, 21.777], [3.856, 2.367, 23.306], [7.632, 7.556, 17.726], [-0.437, 2.335, 19.434], [9.847, 3.975, 17.569], [8.777, 4.11, 21.494], [2.061, 0.681, 17.716], [2.416, 2.366, 21.777], [6.249, 0.613, 21.293], [2.104, 2.368, 19.67], [5.001, 4.115, 22.881], [8.536, 2.349, 17.878], [6.246, 4.116, 21.295], [4.832, 2.391, 19.422], [0.999, 0.616, 21.293], [8.777, 7.613, 21.49], [6.073, 7.662, 19.148], [2.115, 5.778, 19.63], [4.881, 5.926, 19.081], [5.928, 0.62, 19.226], [2.711, 9.745, 15.835], [3.528, 7.616, 21.491], [9.109, 9.362, 23.304], [0.721, 0.664, 19.234], [-0.314, 6.105, 19.008], [0.76, 4.055, 19.198], [2.195, 9.444, 19.614], [5.511, 9.288, 14.713], [1.231, 7.596, 14.33], [3.527, 9.18, 13.874], [3.251, 5.689, 17.796], [3.407, 2.352, 17.994], [8.99, 4.015, 14.79], [4.734, 3.93, 17.29], [2.039, 3.952, 17.67], [6.452, 5.875, 15.509], [7.393, 2.304, 16.124], [0.062, 5.357, 11.763], [8.569, 7.563, 13.408], [7.325, 4.224, 17.698], [0.537, 4.159, 15.658], [6.513, 0.381, 15.756], [4.626, 6.437, 11.838], [10.132, 10.057, 14.315], [6.379, 7.781, 15.781], [6.284, 4.035, 15.916], [3.709, 6.91, 13.814]]}, "run_times": ["melt and quench of 2 cells with the learned potential PET-MAD, 64 runs (164 atoms): 2,066 to 5,312 s each on 4 vCPUs (AMD EPYC, Intel Xeon).", "r²SCAN relaxation, 128 runs (164 atoms): 88 to 698 s each on 16 vCPUs (AMD EPYC, Intel Xeon).", "HSE06 single point, 4 runs (164 atoms): 453 to 908 s each on 16 vCPUs (AMD EPYC, Intel Xeon)."]}